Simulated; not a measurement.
{"formula": "ZnBeTe2", "space_group": "Pmn2_1", "property": "surface energy and band edges", "of": {"face": "(1 2 2)", "terminations": ["Te, with Zn2Be2Te2 at 0.13 Å beneath it as cut", "Te, with Zn2Be2Te2 at 0.14 Å beneath it as cut"]}, "method": {"name": "r²SCAN+rVV10 on a slab, with HSE06 for the band edges that are marked so", "program": "dft", "known_error": "In our tests on ten faces, ionisation energies were on average 0.4 eV off in HSE06 and 0.8 in r²SCAN, and up to 1.1 and 1.7 too low (MgO), and seven faces' affinities 0.3 and 0.4 eV off on average, and up to 0.9 and 1.2; the surface energy is untested."}, "notes": ["The band edges are the crystal's own, and leave out the face's states in the gap, which either side may hold.", "The cut breaks 4.1 Be–Te (2.44 to 2.48 Å) and 4.1 Zn–Te (2.61 to 2.63 Å) bonds per nm², for the two new faces together.", "The slab's two sides differ, so its energy and stress are their means, and any pair of numbers is in the order of the terminations.", "The slab is bare and stoichiometric. A learned potential (PET-OMat) chose its cut and starting positions, from which r²SCAN+rVV10 relaxed it, with its middle held. A reconstruction may have been missed.", "The remaining notes are on the crystal's structure and ground state.", "The gap in r²SCAN+rVV10 is typically 20 to 30% too narrow, by our tests.", "With spin–orbit coupling a gap in r²SCAN+rVV10 is usually too narrow, so it needn't be nearer the real one than the gap without."], "structure": {"cell": {"a": 4.134, "b": 8.298, "c": 5.859}, "sites": [["Zn", "2a", 0, 0.1342, 0], ["Be", "2a", 0, 0.6169, 0.0014], ["Te", "2a", 0, 0.3887, 0.2672], ["Te", "2a", 0, 0.8625, 0.229]], "relaxed_in": "r²SCAN+rVV10", "starting_structure": "a calculated one from the Alexandria database", "slab": {"atoms": 64, "thickness_A": 16.6, "surface_cell": {"a": 10.13, "b": 10.16, "gamma": 109.5}}}, "values": {"mean_surface_energy_J_per_m2": 0.49, "ionisation_energy_eV": [5.27, 5.34], "electron_affinity_eV": [3.07, 3.14], "ionisation_energy_hse06_eV": [5.5, 5.58], "electron_affinity_hse06_eV": [2.87, 2.95], "empty_surface_states_below_conduction_bottom_eV": 0.22, "mean_tensile_surface_stress_averaged_over_directions_N_per_m": 0.4, "outer_atoms_move_out_from_slab_middle_A": [{"Te": 0.08}, {"Te": 0.27}]}, "ground_state": {"method": "r²SCAN+rVV10", "program": "dft", "energy_above_hull_meV_per_atom": 13, "magnetic_order": "none"}, "notes_on_the_results": {"notes": ["The values leave out spin–orbit coupling, which takes the crystal's gap from 2.20 to 1.95 eV, and can move both band edges."]}, "run_times": {"this_property": ["The learned potential PET-OMat, first guess at the structure, which DFT may not use (8 atoms): 13 s on 4 vCPUs (Intel Xeon).", "The learned potential PET-OMat, screening and relaxations of candidate slabs, 3 runs (at most 128 atoms): from 18 s (1 face) to 3.2 min (13 faces) on 16 vCPUs, summing to 4.2 min.", "r²SCAN+rVV10 relaxation in a fixed cell, 6 runs (cell with vacuum): from 14 s (16 atoms, 12 k-points, 4 steps) to 45 s (64 atoms, 4 k-points, 4 steps) on 16 vCPUs (AMD EPYC), summing to 2.8 min.", "r²SCAN+rVV10 single point, 7 runs: from 9 s (8 atoms, 60 k-points) to 50 s (24 atoms, 20 k-points, cell with vacuum) on 4 vCPUs (AMD EPYC), summing to 2.6 min.", "r²SCAN+rVV10 single point, 6 runs (cell with vacuum): from 16 s (40 atoms, 4 k-points) to 45 s (64 atoms, 4 k-points) on 16 vCPUs (AMD EPYC), summing to 2.8 min.", "r²SCAN+rVV10 single point with band energies, 3 runs (cell with vacuum): from 41 s (24 atoms, 20 k-points, bands at 33 k-points) to 2.1 min (64 atoms, 4 k-points, bands at 14 k-points) on 16 vCPUs (AMD EPYC), summing to 3.8 min.", "r²SCAN+rVV10 single point with band energies, 2 runs (8 atoms, bands at 1 k-point): 9 s (32 k-points) and 10 s (64 k-points) on 4 vCPUs (AMD EPYC).", "HSE06 single point with band energies (8 atoms, 64 k-points, bands at 1 k-point): 33 s on 16 vCPUs (AMD EPYC).", "HSE06 single point, 3 runs (cell with vacuum): from 82 s (16 atoms, 9 k-points) to 32 min (40 atoms, 4 k-points) on 16 vCPUs (AMD EPYC), summing to 38 min.", "Together these used 14 vCPU-hours.", "These runs were for 3 cuts of its faces together."]}}